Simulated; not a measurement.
{"formula": "La2InGe2", "space_group": "P4/mbm", "property": "surface energy and work function", "of": {"face": "(1 0 0)", "terminations": ["In, with Ge at 0.89 Å beneath it as cut", "Ge, with La at 0.51 Å beneath it as cut"]}, "method": {"name": "r²SCAN on a slab", "program": "dft", "known_error": "In our r²SCAN tests, work functions were 0.2 eV too low on average and up to 0.7 (37 faces of 16 crystals), and five elements' mean surface energies within 21% of measurement; compounds' are untested."}, "notes": ["The surface stress is rough: in our test on one face of a metal, it went from 0.8 to 1.9 N/m with the mesh and the thickness.", "The slab's two sides differ, so its energy and stress are their means, and any pair of numbers is in the order of the terminations.", "The slab is bare and stoichiometric. A learned potential (PET-OMat) chose its cut and starting positions, from which r²SCAN relaxed it, with its middle held. A reconstruction may have been missed, and no other thickness was tried."], "caution": "The crystal's structure or ground state is in some doubt; see the notes after the results.", "structure": {"cell": {"a": 7.727, "c": 4.446}, "sites": [["La", "4g", 0.181, 0.681, 0], ["In", "2b", 0, 0, 0.5], ["Ge", "4h", 0.3849, 0.8849, 0.5]], "relaxed_in": "r²SCAN", "starting_structure": "a calculated one from the Materials Project", "slab": {"atoms": 20, "thickness_A": 15.5, "surface_cell": {"a": 4.45, "b": 7.73, "gamma": 90.0}}}, "values": {"mean_surface_energy_J_per_m2": 0.85, "work_function_eV": [3.9, 3.15], "mean_tensile_surface_stress_averaged_over_directions_N_per_m": 0.7, "outer_atoms_move_out_from_slab_middle_A": [{"In": -0.22}, {"Ge": -0.3}]}, "ground_state": {"method": "r²SCAN", "program": "dft", "energy_above_hull_meV_per_atom": 0, "magnetic_order": "none"}, "notes_on_the_results": {"notes": ["The cut breaks 11.6 La–Ge (3.23 Å), 11.6 La–In (3.60 Å), 8.7 La–La (3.96 to 4.01 Å), 5.8 In–Ge (3.10 Å) and 2.9 Ge–Ge (2.52 Å) bonds per nm², for the two new faces together.", "Another cut of this face gives 0.84 J/m².", "The remaining notes are on the crystal's structure and ground state.", "Learned potentials relaxed some other structures of this formula and put them higher, and DFT didn't calculate them, so one may still be lower."]}, "run_times": {"this_property": ["The learned potential PET-OMat, first guess at the structure, which DFT may not use (10 atoms): 13 s on 4 vCPUs (AMD EPYC).", "The learned potential PET-OMat, screening and relaxations of candidate slabs, 3 runs (at most 112 atoms): from 39 s (1 face) to 3.7 min (11 faces) on 16 vCPUs (AMD EPYC), summing to 5.2 min.", "r²SCAN relaxation in a fixed cell, 6 runs (cell with vacuum): from 58 s (20 atoms, 45 k-points, 4 steps) to 4.1 min (60 atoms, 18 k-points, 6 steps) on 16 vCPUs (AMD EPYC), summing to 11 min.", "r²SCAN single point, 11 runs: from 16 s (10 atoms, 819 k-points) to 3.8 min (20 atoms, 494 k-points) on 16 vCPUs (AMD EPYC), summing to 16 min.", "Together these used 8.6 vCPU-hours.", "These runs were for 6 cuts of its faces together."]}}